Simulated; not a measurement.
{"formula": "Bi2MoO6", "space_group": "Pbca", "property": "band gap under pressure", "method": {"name": "r²SCAN, from cells of slightly less and more volume with the shape and atoms relaxed, at 0 K", "program": "dft", "known_error": "In our tests of r²SCAN on nine mostly stiff crystals without moments, the gap's dE/d ln V was on average 1.0 eV from the measured one and its dE/dP 7 meV per GPa, though a soft crystal's error per GPa can be many times that."}, "notes": ["The slopes leave out spin–orbit coupling, which can change them.", "The remaining notes are on the crystal's structure and ground state.", "A real form can lie above another if it is made at high pressure or temperature. DFT can also misrank two forms, as r²SCAN puts rutile above anatase, and hcp Co above bcc."], "caution": "Some of these results are doubtful; see the notes after them.", "values": {"gap_slope_with_pressure_meV_per_GPa": null, "gap_slope_with_log_volume_eV": null, "least_direct_gap_slope_with_log_volume_eV": null, "hydrostatic_bulk_modulus_GPa": null}, "structure": {"cell": {"a": 5.352, "b": 16.7, "c": 5.354}, "sites": [["Bi", "8c", 0.033, 0.1725, 0.4792], ["Mo", "4a", 0, 0, 0], ["O", "8c", 0.0112, 0.61, 0.4302], ["O", "8c", 0.2143, 0.5166, 0.7861], ["O", "8c", 0.2284, 0.7502, 0.7439]], "relaxed_in": "r²SCAN", "starting_structure": "a calculated one from the Materials Project"}, "ground_state": {"method": "r²SCAN", "program": "dft", "energy_above_hull_meV_per_atom": 57, "band_gap_eV": 0.48, "band_gap_with_spin_orbit_eV": 0.5, "magnetic_order": "none"}, "notes_on_the_results": {"notes": ["Under pressure the structure rearranges, with atoms moving by up to 0.47 Å, so the numbers that follow may be far off, and don't count as results. With 2% less and more volume (steps of 0.02 in ln V), and the shape and atoms relaxed, the pressure changes by +1.41 and −0.66 GPa, which is a bulk modulus of 51.8 GPa. Each 1% of volume changes a by 0.32%, b by 0.45% and c by 0.22%. The r²SCAN gap changes by −34 meV when squeezed and by +55 meV when stretched. Those make no single slope. The squeezed side alone gives a dE/d ln V of 1.72 eV and the stretched side 2.74, and neither counts as a result. The least direct gap changes by −33 meV when squeezed and by +7 meV when stretched. Those make no single slope. The squeezed side alone gives a dE/d ln V of 1.67 eV and the stretched side 0.36, and neither counts as a result.", "Its elastic constants didn't settle whether the structure is mechanically stable, and these results are for it with its symmetry kept.", "The remaining notes are on the crystal's structure and ground state.", "The crystal lies 57 meV per atom above another structure of this formula, a measured one (COD 9011351) in space group Pca2_1.", "The ground state's band edges weren't searched for again with spin–orbit coupling, so its gap with that may be too wide.", "In r²SCAN, a gap as narrow as this crystal's is often half the real one, or less."]}, "run_times": {"this_property": ["r²SCAN relaxation in a fixed cell, 8 runs (36 atoms, 100 k-points): from 21 s (1 step) to 2.5 min (8 steps) on 16 vCPUs, summing to 11 min.", "r²SCAN single point with band energies, 3 runs (36 atoms, 50 k-points, bands at 34 k-points): 12 to 15 s each on 16 vCPUs (AMD EPYC), summing to 42 s.", "Together these used 3.0 vCPU-hours."]}}